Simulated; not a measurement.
{"formula": "GaTeCl", "space_group": "Pnnm", "property": "point defect", "of": {"defect": "interstitial Ga"}, "method": {"name": "r²SCAN+rVV10 supercell at one k-point, searched from several starting structures in PBEsol, corrected for its size, and set against HSE06's band edges", "program": "VASP 6.6.1, with our DFT code for the band edges and the permittivity, and pydefect 0.10.1 for the correction"}, "notes": ["Charges from +3 to −3 were calculated, in a supercell of 48 atoms whose images lie 10.0 Å apart. There, at one mean-value k-point, away from Γ, VASP relaxed 16 defect structures with PBEsol, and then, with r²SCAN+rVV10, the best at each charge that the defect held. A relaxation stops, often at its first step in the second functional, once it is predicted to gain under 4 meV more in the first or 8 meV in the second, and that gain is counted. One that runs out of steps may have up to 50 meV left. The size correction (after Kumagai and Oba) uses a static permittivity of 5.5 to 11.6 by axis.", "Each charge's spin was chosen at a k-point that splits degenerate levels, and in PBEsol unless another came close there, so a higher one may be the true one. Only its likeliest places were calculated, so a lower one may have been missed. Only the nearest neighbours are listed, so longer bonds may be left out.", "The remaining notes are on the crystal's structure and ground state.", "The gap in r²SCAN+rVV10 is typically 20 to 30% too narrow, by our tests.", "With spin–orbit coupling a gap in r²SCAN+rVV10 is usually too narrow, so it needn't be nearer the real one than the gap without."], "caution": "Some of these results are doubtful; see the notes after them.", "structure": {"cell": {"a": 5.847, "b": 14.401, "c": 4.086}, "sites": [["Ga", "4g", 0.0168, 0.1875, 0], ["Te", "4g", 0.2417, 0.3455, 0], ["Cl", "4g", 0.2622, 0.0727, 0]], "relaxed_in": "r²SCAN+rVV10", "starting_structure": "a measured one from the Crystallography Open Database"}, "values": {"stable_charges": null, "transition_levels": null, "formation_energy_with_fermi_level_at_valence_band_top_eV": null, "formation_energy_with_fermi_level_in_mid_gap_eV": null}, "ground_state": {"method": "r²SCAN+rVV10", "program": "our DFT code", "energy_above_hull_meV_per_atom": 0, "magnetic_order": "none"}, "notes_on_the_results": {"notes": ["The band edges are HSE06's, by our DFT code, 3.0 eV apart. Aligned by the mean electrostatic potential, HSE06's valence-band top lies 0.25 eV below r²SCAN+rVV10's, and its conduction-band bottom 0.26 eV above r²SCAN+rVV10's, whose gap is 2.52 eV with the supercell's settings. These values leave out spin–orbit coupling, which narrows the ground state's gap by 0.16 eV. Unless it is said below, a deep level stays put while those edges move, so its depth changes by that edge's shift.", "The defect's levels aren't settled, since at a charge of −3 the whole cell rearranged. Started from the same rearrangement, the perfect supercell gains nothing that matters in PBEsol, so the rearrangement is the defect's own, and reaches too far for this cell.", "The study goes on without counting those runs of the defect, so none of the numbers below is settled. As the Fermi level rises through the gap, the defect's charge goes from +3 to +1, then 0, then −1, then −3. (+3/+1) lies 0.81 eV above the valence-band top and 2.22 eV below the conduction-band bottom. It takes more than one electron at once, but there the charge +2 lies 0.07 eV higher, so near that a negative U isn't shown. (+1/0) lies 2.60 eV above the valence-band top and 0.43 eV below the conduction-band bottom. (0/−1) lies 2.61 eV above the valence-band top and 0.42 eV below the conduction-band bottom. (−1/−3) lies 2.79 eV above the valence-band top and 0.23 eV below the conduction-band bottom. It takes more than one electron at once, but there the charge −2 lies 0.00 eV higher, so near that a negative U isn't shown.", "At a charge of +3, it has 4 Cl at 2.41 Å and 2 Te at 2.84 Å. At a charge of +1, it has 4 Cl at 2.78 to 2.84 Å and 2 Te at 2.93 Å. At a charge of 0, with one unpaired electron and 51% of the atoms' spin on three Ga, it has 4 Cl at 2.80 to 2.84 Å and 2 Te at 2.85 Å. At a charge of −1, it has 2 Te at 2.77 Å and 4 Cl at 2.82 Å. At a charge of −3, it has 2 Ga at 2.42 to 2.57 Å, 1 Cl at 2.44 Å and 2 Te at 2.84 to 2.88 Å, and 2 Te atoms have moved 0.9 to 1.2 Å off their sites.", "Formation energy, not settled: 1.19 eV with the Fermi level in mid-gap (−1.94 eV at the valence-band top and 1.39 eV at the conduction-band bottom), under the conditions of growth that favour the defect most, with a chemical potential, counted from the element at 0 K, of −0.28 eV for Ga, in equilibrium with solid Ga₃Te₃Cl from the Materials Project and solid GaCl₂ (structure by analogy). Under the conditions that favour it least, it costs 0.93 eV more. Where the energy is below zero, the defect would form until it had moved the Fermi level.", "At a charge of +3 the defect can capture an electron from the conduction-band bottom, which frees 2.15 eV. Its luminescence isn't settled, since its levels aren't, so these numbers are only for information. The atoms then move, by 3.7 amu^½ Å in mass-weighted distance, and give 0.54 eV to phonons, so the emission peaks at 1.61 eV. By the forces that set off that motion, the phonons' mean energy is 26 meV, and so the Huang–Rhys factor is 21. That makes the band 0.28 eV wide at half its height in the cold, and 0.41 eV at 300 K. The two states' parabolas cross 1.2 eV up, which is the classical barrier to capture without light. Any error in HSE06's gap passes into these energies. This capture is at the level (+3/+2), 0.87 eV above the valence-band top and 2.15 eV below the conduction-band bottom. That isn't among the levels above, since the state at a charge of +2 misses being stable by 0.07 eV where it comes nearest. In that state, with one unpaired electron and 40% of the atoms' spin on one Ga, it has 4 Cl at 2.60 Å and 2 Te at 2.87 Å.", "At a charge of −3 at least one starting structure didn't settle, or rearranged the whole cell, and is left out. That near the conduction-band bottom, and at so high a charge, (−1/−3) may not lie in the gap at all, given the error of the correction for the cell's size.", "These further numbers aren't settled. Another state at a charge of −3 isn't counted, since the whole cell rearranged. If it is counted, then by r²SCAN+rVV10's own states, at +3, +2, +1, 0, −1, −2 and −3, (−1/−3) lies 0.36 eV below the conduction-band bottom.", "The remaining notes are on the crystal's structure and ground state.", "Learned potentials relaxed some other structures of this formula and put them higher, and DFT didn't calculate them, so one may still be lower."], "on_the_method": {"known_error": "This sort of defect wasn't checked systematically, but donors' levels deeper than 0.1 eV were 0.4 eV from measured ones on average, and anion vacancies' 0.6 eV; formation energies were 0.5 eV off for Schottky and Frenkel pairs, nearly all in halides, and a like calculation of neutral oxygen vacancies was 0.8 eV off."}}, "run_times": {"this_property": ["Our DFT code, r²SCAN single point, 2 runs (12 atoms): 10 s (24 k-points) and 18 s (112 k-points) on 4 vCPUs (AMD EPYC).", "Our DFT code, r²SCAN single point with band energies (12 atoms, 24 k-points, bands at 58 k-points): 9 s on 16 vCPUs (AMD EPYC).", "Our DFT code, r²SCAN single point with band energies, 2 runs (12 atoms, 24 k-points): 8 s (bands at 7 k-points) and 17 s (bands at 27 k-points) on 4 vCPUs (AMD EPYC).", "Our DFT code, HSE06 single point with band energies (12 atoms, 24 k-points, bands at 2 k-points): 72 s on 16 vCPUs (AMD EPYC).", "Our DFT code, r²SCAN single point with band energies (12 atoms, 64 k-points, bands at 4 k-points): 17 s on 4 vCPUs (Intel Xeon).", "Our DFT code, r²SCAN DFPT Γ-point phonons, permittivity and Born charges with their ground state (12 atoms, 48 k-points, 210-point k-mesh for the density and further k-points of its own for the field's response): 1.7 min on 16 vCPUs (AMD EPYC).", "pydefect, finite-size charge corrections, 23 runs: 2 to 4 s each on 4 vCPUs (AMD EPYC), summing to 54 s.", "Its runs, timed or not, include those on the perfect crystal, and any on an element, but not those behind its hull of competing phases."]}}